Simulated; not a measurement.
{"material": "amorphous SiO₂/largely crystalline HfO₂ with an oxide layer of 75% Ta and 25% Sc", "family": "dipole layers between amorphous silica and largely crystalline hafnia", "design": {"dopant": "Sc", "codopant": "Ta", "share": 75}, "added_cations_1e14_per_cm2": {"Sc": 1.81, "Ta": 5.44}, "method": "Learned potentials made this structure. NEP89 quenched the two films, and PET-MAD relaxed them, and then, with every mass set to 25 u, melted the middle of the stack at 5000 K, held it at 3200 K for 4.5 ps, cooled it to 1400 K in 9 ps and then to 100 K, and relaxed it. r²SCAN at 500 eV (PAW, Γ point, dipole correction) then relaxed it for up to 12 steps, towards 0.12 eV/Å. Atoms tagged 0 stayed where the potentials put them, and those tagged 2 moved as one body. The undoped stacks' and crystalline oxides' values were calculated beforehand in the DFT code, with the same PAW files. A threshold shift is the vacuum step of a blank, which is the same stack with a layer of HfO₂, less this stack's.", "check_against_measurements": "This method missed its check: for six elements, differences between mean shifts were 0.32 V off, where 0.25 was allowed and predicting no change gives 0.44. That supports a large change's direction, and not its size. The other quantities are unchecked. Measured with Sc alone, in other stacks: −0.05 V for a whole film of its oxide, with fixed charge taken out (Adachi et al., ECS Transactions 11(4), 157, 2007).", "limits": "There is no silicon channel, gate metal or fixed charge, and the layer was put at the interface by hand. The potentials have no explicit long-range electrostatics. PET-MAD's energies favour large dipoles more than r²SCAN's do, so it probably exaggerates differences between layers. The slab's free faces can set its gap. The melt's height is fixed by an assumed volume for each oxide, which the added thickness mostly repeats.", "note": "This is one small glass. Its step scatters from glass to glass by 0.6 to 1.2 V, depending on the layer, so only the mean of many is a prediction. A state's shares are as the DFT code divides it among the atoms, and another division would give other shares.", "zero_of_the_shifts": "The blank only adds HfO₂ to HfO₂, which should shift nothing, yet its vacuum step lies 0.26 ± 0.05 V from that of the stack with no layer, for an unknown cause. So the zero of these shifts is unsure by about that much, and those from the blank were mostly more negative than the measured ones. This layer's mean shift is negative from the blank and positive from the stack with no layer, so the calculation doesn't show which way it moves a threshold.", "threshold_shift_of_all_cells_V": {"mean": -0.075, "standard_error": 0.071, "cells": 124, "mean_from_the_stack_with_no_layer": 0.193}, "r2SCAN": {"vacuum_step_hafnia_less_silica_eV": -0.948, "slab_gap_eV": 3.629, "highest_filled_state_shares": {"O": 0.96, "Si": 0.0, "Hf": 0.04, "Sc": 0.0, "Ta": 0.0}, "lowest_empty_state_shares": {"O": 0.34, "Si": 0.01, "Hf": 0.05, "Sc": 0.02, "Ta": 0.58}, "threshold_shift_V": -0.893, "largest_force_left_eV_per_angstrom": 0.109, "dopants": {"Sc": {"effective_coordination_number": 5.09, "oxygen_bond_angstrom": 2.098, "share_of_its_oxygens_on_Si": 0.0, "share_of_its_oxygens_on_Hf": 0.64}, "Ta": {"effective_coordination_number": 4.99, "oxygen_bond_angstrom": 1.931, "share_of_its_oxygens_on_Si": 0.31, "share_of_its_oxygens_on_Hf": 0.55}}, "Si_O_Si_bridges": 43, "oxygens_on_one_Si": 10, "O_O_bonds": 0}, "structure_from_the_learned_potentials": {"cell_angstrom": [10.5, 10.5, 30.0], "elements": "O Si O Si O O Si Si O Si O Si O O O O Si O O O O Si Si O O O Si O O O O O Si O O O O Si O O O O Si O O Si Si Si O O O Si O O Si O O O O O O Si Si O O O O O Si Si Si Si O Hf O O Hf O O O Hf Hf O O O Hf O Hf O Hf O O Hf O O O O Hf O O O O O Hf Hf O O Hf Hf O O Hf Hf O Hf O O Hf O O O O O O O O Hf O Hf O Hf O O O O O O Hf O O O Hf Hf Hf O Sc O Ta O Ta O Ta Sc O Ta Ta O O O O O O O O O O O O Ta O", "tags": "00111000011111000101011110011001010101110110101111110011011000000000001111222222211212111121222212111111212122222222212111122221112212121111211111111111111111111111111111", "positions_angstrom": [[10.264, 2.8, 5.63], [2.263, 7.018, 7.175], [5.421, 7.496, 12.838], [8.854, 8.841, 14.15], [3.737, 8.008, 10.924], [3.798, 2.827, 8.42], [10.419, 5.594, 7.67], [8.931, 3.667, 6.139], [3.517, 6.931, 6.172], [4.79, 8.689, 11.922], [4.443, 1.121, 10.285], [4.063, 2.676, 10.03], [5.247, 3.58, 10.722], [5.865, 9.479, 11.007], [2.628, 7.058, 8.755], [5.298, 7.05, 7.996], [6.586, 6.3, 8.588], [8.179, 7.634, 13.274], [7.691, 7.498, 8.653], [6.974, 5.359, 12.313], [1.378, 5.684, 6.992], [8.363, 6.344, 12.328], [3.276, 10.247, 14.193], [9.449, 2.157, 10.074], [0.669, 0.019, 11.292], [4.754, 1.205, 6.478], [3.985, 2.627, 6.815], [7.067, 1.173, 10.156], [8.778, 6.682, 10.82], [5.816, 10.239, 8.449], [1.142, 0.468, 6.261], [4.146, 9.716, 12.949], [9.658, 3.0, 8.701], [1.946, 0.381, 13.563], [2.437, 2.69, 6.267], [10.308, 9.203, 13.491], [10.167, 6.987, 8.447], [6.462, 4.607, 10.911], [4.025, 4.782, 12.885], [4.172, 0.908, 14.9], [7.506, 3.908, 5.353], [1.158, 8.08, 10.632], [5.787, 0.234, 9.983], [3.308, 9.922, 7.571], [10.115, 1.316, 13.318], [5.055, 7.336, 6.408], [0.482, 9.467, 10.099], [9.052, 7.562, 9.487], [6.111, 5.893, 10.048], [7.931, 10.193, 14.153], [9.412, 9.074, 9.899], [2.678, 4.442, 11.966], [1.452, 8.335, 6.667], [1.031, 9.946, 8.667], [2.476, 7.201, 10.345], [2.814, 3.195, 10.925], [5.306, 8.948, 6.185], [2.342, 5.778, 11.11], [7.73, 3.787, 10.401], [5.923, 6.235, 5.543], [10.247, 4.506, 8.853], [1.723, 9.815, 7.245], [6.281, 4.722, 6.114], [6.855, 5.044, 7.603], [4.933, 3.802, 6.186], [8.547, 2.899, 7.522], [9.44, 5.187, 6.449], [0.447, 2.175, 8.116], [0.943, 2.064, 6.546], [4.836, 10.209, 7.143], [0.515, 0.082, 12.907], [8.039, 2.236, 10.856], [2.264, 2.743, 19.351], [0.115, 9.526, 19.124], [0.572, 6.399, 24.584], [0.567, 8.841, 24.645], [9.321, 2.453, 24.222], [2.318, 6.448, 22.625], [4.067, 6.398, 24.582], [2.319, 1.201, 22.641], [2.318, 7.694, 24.214], [3.986, 3.957, 18.805], [7.258, 2.639, 20.127], [9.318, 9.173, 22.832], [5.651, 5.104, 18.638], [5.82, 2.453, 24.223], [9.021, 8.415, 18.24], [5.478, 2.003, 20.766], [6.295, 8.772, 18.566], [2.688, 7.436, 19.589], [5.815, 6.452, 22.624], [6.4, 0.723, 16.947], [0.571, 5.036, 23.107], [2.318, 3.919, 22.826], [7.569, 8.841, 24.647], [0.569, 3.598, 24.641], [7.272, 0.017, 21.001], [9.318, 7.697, 24.215], [0.84, 0.728, 18.144], [3.598, 7.417, 17.745], [7.779, 7.811, 20.734], [4.445, 3.666, 20.757], [3.454, 0.399, 17.359], [9.389, 6.632, 20.609], [4.069, 10.287, 23.123], [0.011, 10.498, 20.817], [9.321, 6.449, 22.628], [0.805, 4.18, 19.276], [7.57, 10.289, 23.125], [5.82, 3.923, 22.828], [7.57, 1.156, 24.6], [2.319, 2.451, 24.223], [0.569, 10.288, 23.124], [9.322, 3.919, 22.824], [7.572, 5.035, 23.104], [0.572, 1.154, 24.6], [4.067, 8.839, 24.643], [8.852, 1.287, 20.548], [4.07, 1.153, 24.599], [4.28, 3.32, 16.82], [4.365, 7.729, 20.493], [9.634, 5.598, 18.724], [9.892, 2.715, 19.575], [5.82, 9.177, 22.836], [7.572, 3.598, 24.638], [5.819, 1.205, 22.641], [5.818, 7.695, 24.214], [9.537, 3.348, 14.755], [7.521, 9.593, 17.097], [9.504, 5.698, 15.604], [4.068, 5.035, 23.106], [2.318, 9.174, 22.832], [7.909, 5.154, 20.846], [9.32, 1.2, 22.642], [0.55, 7.714, 20.097], [7.567, 6.4, 24.578], [0.473, 3.422, 17.316], [2.889, 0.793, 19.2], [0.364, 5.089, 20.997], [6.391, 8.367, 16.1], [4.068, 3.596, 24.639], [7.547, 4.508, 19.02], [2.459, 7.35, 16.055], [6.115, 8.746, 20.532], [8.23, 3.245, 17.555], [7.907, 4.245, 15.805], [8.857, 0.422, 18.698], [8.43, 1.585, 14.241], [4.211, 6.5, 15.371], [5.155, 5.958, 13.887], [7.057, 2.586, 15.015], [9.436, 6.876, 17.104], [5.672, 7.091, 17.327], [6.545, 5.369, 14.874], [0.205, 4.773, 14.214], [9.874, 1.94, 17.588], [1.481, 4.057, 12.987], [2.79, 9.029, 15.15], [0.796, 7.342, 17.254], [9.623, 5.504, 12.894], [1.501, 5.937, 14.943], [9.181, 1.004, 16.081], [4.27, 0.241, 20.785], [2.193, 9.38, 19.268], [9.007, 8.417, 15.734], [2.5, 5.381, 19.07], [4.742, 1.92, 18.853], [7.608, 6.04, 17.38], [4.74, 1.503, 16.62], [7.859, 2.126, 12.436]]}, "structure_after_r2SCAN": {"cell_angstrom": [10.5, 10.5, 30.0], "elements": "O Si O Si O O Si Si O Si O Si O O O O Si O O O O Si Si O O O Si O O O O O Si O O O O Si O O O O Si O O Si Si Si O O O Si O O Si O O O O O O Si Si O O O O O Si Si Si Si O Hf O O Hf O O O Hf Hf O O O Hf O Hf O Hf O O Hf O O O O Hf O O O O O Hf Hf O O Hf Hf O O Hf Hf O Hf O O Hf O O O O O O O O Hf O Hf O Hf O O O O O O Hf O O O Hf Hf Hf O Sc O Ta O Ta O Ta Sc O Ta Ta O O O O O O O O O O O O Ta O", "tags": "00111000011111000101011110011001010101110110101111110011011000000000001111222222211212111121222212111111212122222222212111122221112212121111211111111111111111111111111111", "positions_angstrom": [[10.264, 2.8, 5.63], [2.263, 7.018, 7.175], [5.395, 7.518, 12.881], [8.788, 8.835, 14.114], [3.765, 7.913, 10.918], [3.798, 2.827, 8.42], [10.419, 5.594, 7.67], [8.931, 3.667, 6.139], [3.517, 6.931, 6.172], [4.775, 8.668, 11.908], [4.448, 1.114, 10.28], [4.055, 2.666, 10.032], [5.233, 3.571, 10.726], [5.854, 9.456, 10.997], [2.628, 7.058, 8.755], [5.298, 7.05, 7.996], [6.586, 6.3, 8.588], [8.142, 7.62, 13.236], [7.691, 7.498, 8.653], [6.97, 5.35, 12.284], [1.378, 5.684, 6.992], [8.347, 6.328, 12.304], [3.214, 10.203, 14.139], [9.449, 2.168, 10.077], [0.638, 0.025, 11.288], [4.754, 1.205, 6.478], [3.985, 2.627, 6.815], [7.081, 1.144, 10.148], [8.789, 6.662, 10.802], [5.816, 10.239, 8.449], [1.142, 0.468, 6.261], [4.054, 9.717, 12.858], [9.658, 3.0, 8.701], [1.875, 0.369, 13.576], [2.437, 2.69, 6.267], [10.254, 9.186, 13.474], [10.167, 6.987, 8.447], [6.451, 4.594, 10.895], [3.939, 4.801, 12.871], [4.114, 0.843, 14.862], [7.506, 3.908, 5.353], [1.179, 8.097, 10.642], [5.786, 0.224, 9.986], [3.308, 9.922, 7.571], [10.05, 1.302, 13.305], [5.055, 7.336, 6.408], [0.483, 9.468, 10.1], [9.052, 7.561, 9.482], [6.097, 5.882, 10.036], [7.856, 10.176, 14.076], [9.417, 9.067, 9.899], [2.611, 4.423, 11.948], [1.452, 8.335, 6.667], [1.031, 9.946, 8.667], [2.465, 7.176, 10.342], [2.799, 3.173, 10.921], [5.306, 8.948, 6.185], [2.268, 5.747, 11.076], [7.704, 3.78, 10.342], [5.923, 6.235, 5.543], [10.247, 4.506, 8.853], [1.723, 9.815, 7.245], [6.281, 4.722, 6.114], [6.855, 5.044, 7.603], [4.933, 3.802, 6.186], [8.547, 2.899, 7.522], [9.44, 5.187, 6.449], [0.447, 2.175, 8.116], [0.943, 2.064, 6.546], [4.836, 10.209, 7.143], [0.457, 0.073, 12.901], [8.025, 2.24, 10.834], [2.076, 2.745, 19.296], [-0.093, 9.544, 19.127], [0.272, 6.51, 24.544], [0.266, 8.952, 24.606], [9.021, 2.564, 24.183], [2.017, 6.559, 22.585], [3.767, 6.509, 24.542], [2.018, 1.312, 22.601], [2.017, 7.805, 24.174], [3.795, 3.937, 18.741], [7.08, 2.69, 20.055], [9.018, 9.284, 22.792], [5.46, 5.09, 18.534], [5.52, 2.564, 24.183], [8.841, 8.408, 18.211], [5.317, 1.944, 20.655], [6.095, 8.758, 18.541], [2.455, 7.434, 19.538], [5.515, 6.563, 22.585], [6.252, 0.713, 16.933], [0.27, 5.146, 23.067], [2.018, 4.03, 22.786], [7.269, 8.952, 24.607], [0.269, 3.708, 24.602], [6.959, 0.134, 20.935], [9.018, 7.808, 24.176], [0.659, 0.738, 18.137], [3.432, 7.411, 17.729], [7.545, 7.934, 20.737], [4.292, 3.61, 20.656], [3.259, 0.356, 17.292], [9.123, 6.688, 20.56], [3.768, 10.398, 23.083], [-0.223, 10.532, 20.811], [9.021, 6.56, 22.588], [0.607, 4.202, 19.27], [7.27, 10.4, 23.086], [5.52, 4.034, 22.788], [7.27, 1.266, 24.56], [2.019, 2.562, 24.184], [0.268, 10.398, 23.084], [9.022, 4.03, 22.784], [7.272, 5.146, 23.065], [0.272, 1.265, 24.56], [3.767, 8.95, 24.604], [8.631, 1.326, 20.504], [3.77, 1.264, 24.559], [4.073, 3.282, 16.752], [4.112, 7.751, 20.449], [9.456, 5.611, 18.683], [9.73, 2.711, 19.56], [5.52, 9.288, 22.796], [7.272, 3.709, 24.598], [5.519, 1.316, 22.601], [5.518, 7.806, 24.174], [9.454, 3.318, 14.725], [7.343, 9.575, 17.096], [9.423, 5.682, 15.572], [3.768, 5.146, 23.067], [2.018, 9.284, 22.793], [7.639, 5.246, 20.756], [9.019, 1.311, 22.602], [0.314, 7.742, 20.067], [7.267, 6.511, 24.538], [0.304, 3.437, 17.295], [2.678, 0.782, 19.122], [0.103, 5.148, 20.961], [6.264, 8.342, 16.068], [3.768, 3.707, 24.6], [7.348, 4.521, 18.953], [2.353, 7.329, 16.033], [5.842, 8.792, 20.519], [8.085, 3.234, 17.521], [7.824, 4.234, 15.763], [8.668, 0.432, 18.671], [8.35, 1.563, 14.21], [4.136, 6.467, 15.396], [5.07, 5.963, 13.884], [6.984, 2.578, 14.97], [9.291, 6.879, 17.057], [5.51, 7.081, 17.304], [6.465, 5.324, 14.807], [0.144, 4.729, 14.217], [9.714, 1.948, 17.562], [1.403, 4.03, 12.956], [2.748, 8.955, 15.062], [0.66, 7.323, 17.213], [9.599, 5.486, 12.883], [1.454, 5.847, 14.979], [9.071, 0.987, 16.051], [4.028, 0.234, 20.724], [1.973, 9.378, 19.216], [8.898, 8.407, 15.699], [2.311, 5.37, 19.044], [4.56, 1.879, 18.758], [7.462, 6.02, 17.305], [4.575, 1.472, 16.599], [7.82, 2.166, 12.411]]}, "run_times": ["melt and quench of 2 cells with the learned potential PET-MAD, 64 runs (170 atoms): 2,195 to 5,505 s each on 4 vCPUs (AMD EPYC, Intel Xeon).", "r²SCAN relaxation, 126 runs (170 atoms): 146 to 971 s each on 16 vCPUs (AMD EPYC, Intel Xeon).", "HSE06 single point, 4 runs (170 atoms): 446 to 531 s each on 16 vCPUs (AMD EPYC)."]}